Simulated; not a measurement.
{"formula": "NaSrLaF6", "space_group": "P3", "property": "refractive index and optical absorption", "method": {"name": "r²SCAN by independent particles, moved to HSE06's gap, without excitons, local fields, phonons or spin–orbit coupling", "program": "dft", "known_error": "In our tests on 54 crystals with direct gaps over 1.2 eV, it missed the refractive index measured below the gap by 3% on average, while Abbe numbers were about a quarter too high, and absorption near the edge was often only half the measured."}, "notes": ["r²SCAN misplaces the f levels of La, so the transitions from or to them are unreliable.", "The onsets rest on HSE06's gap, which is too narrow in such halides, and leave out excitons, which lower a real edge and so take back part of that error. In our tests on five, that gap lay from 1.5 eV under the measured edge of absorption to 0.3 above it.", "The remaining notes are on the crystal's structure and ground state.", "The gap of a halide in r²SCAN is typically 25 to 35% too narrow, by our tests."], "caution": "Some of these results are doubtful; see the notes after them.", "structure": {"cell": {"a": 6.182, "c": 3.841}, "sites": [["Na", "1a", 0, 0, 0], ["Sr", "1b", "1/3", "2/3", 0.2389], ["La", "1c", "2/3", "1/3", 0.7218], ["F", "3d", 0.0763, 0.6983, 0.737], ["F", "3d", 0.3909, 0.0945, 0.2232]], "relaxed_in": "r²SCAN", "starting_structure": "a calculated one, made by putting other elements into a structure from the Materials Project or the Crystallography Open Database and relaxing it with the learned potential PET-OMat"}, "values": {"refractive_index_at_long_wavelengths": 1.5, "electronic_permittivity": 2.24, "refractive_index_at_589_nm": 1.51, "refractive_index_at_589_nm_by_polarisation": {"across c": 1.5, "along c": 1.51}, "birefringence_at_long_wavelengths": 0.007, "birefringence_at_589_nm": 0.007, "abbe_number": 100, "onset_of_direct_absorption_at_1_per_μm_eV": 9.48, "onset_above_band_gap_eV": 0.01, "onset_of_direct_absorption_at_10_per_μm_eV": 9.63, "direct_absorption_at_589_nm_per_μm": 0, "efficiency_of_an_ideal_solar_cell_0.5_μm_thick_by_direct_absorption_percent": 0.0}, "ground_state": {"method": "r²SCAN", "program": "dft", "energy_above_hull_meV_per_atom": 0, "magnetic_order": "none"}, "notes_on_the_results": {"notes": ["Every transition is moved up by 2.02 eV, which makes the least direct gap 9.47 eV, as in HSE06. That is also its band gap.", "The transition across r²SCAN's least direct gap, at Γ, is weak: its Kane energy 2|p|²/m is 0.30 eV, as a mean over polarisations (0.00 across c and 0.90 along c). The first transition at that point whose mean Kane energy is 1 eV or more lies 0.93 eV higher.", "The polarisations' onsets lie close together: their spread, from where one reaches 1 per μm to where all do, is 0.04 eV.", "Up to 16 eV, the mean ε₂, smoothed by 0.1 eV, has peaks of 0.85 at 10.0 eV, 4.1 at 12.9 eV and 3.4 at 14.1 eV.", "Spin–orbit coupling, which is left out, narrows the band gap by 0.06 eV, and may move the onsets by as much."]}, "run_times": {"this_property": ["HSE06 single point with band energies (9 atoms, 36 k-points, bands at 6 k-points): 13 s on 16 vCPUs (Intel Xeon Platinum 8488C).", "r²SCAN single point with independent-particle optics (9 atoms, 162 k-points, 85 bands, k·p interpolation between the k-points): 50 s on 4 vCPUs (AMD EPYC).", "r²SCAN single point with independent-particle optics (9 atoms, 162 k-points, 1 k-point for the optics, 38 empty bands): 17 s on 4 vCPUs (AMD EPYC).", "Together these used 7.9 vCPU-minutes."]}}